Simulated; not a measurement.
{"formula": "Ni2PdTiO6", "space_group": "R3", "property": "refractive index and optical absorption", "method": {"name": "r²SCAN+U by independent particles, moved to HSE06's gap, without excitons, local fields, phonons or spin–orbit coupling", "program": "dft", "known_error": "We have no test on magnets, and in our tests on 54 other crystals with direct gaps over 1.2 eV, it missed the refractive index measured below the gap by 3% on average."}, "notes": ["In a magnet one shift for all transitions is crude, and those within an ion's own shell, which colour many such crystals, are missing.", "The onsets share the error of HSE06's gap. In our tests on 44 magnetic insulators of 3d metals, HSE06 missed the measured gap, mostly an edge of absorption, by 0.7 eV on average, and was usually too wide.", "Coordinates of k are in the reciprocal axes of the conventional cell.", "The remaining notes are on the crystal's structure and ground state.", "In our tests on oxides of divalent Mn or Ni, the gap in r²SCAN with a U was mostly too narrow, by up to 1.8 eV.", "r²SCAN+U can choose the wrong magnetic order, or give one to a crystal that really has none."], "values": {"refractive_index_at_long_wavelengths": 2.72, "electronic_permittivity": 7.42, "refractive_index_at_589_nm": 3.13, "refractive_index_at_589_nm_by_polarisation": {"across c": 3.1, "along c": 3.19}, "birefringence_at_long_wavelengths": 0.01, "birefringence_at_589_nm": 0.088, "abbe_number": null, "onset_of_direct_absorption_at_1_per_μm_eV": 2.3, "onset_above_band_gap_eV": 0.18, "onset_of_direct_absorption_at_10_per_μm_eV": 2.55, "direct_absorption_at_589_nm_per_μm": 0, "efficiency_of_an_ideal_solar_cell_0.5_μm_thick_by_direct_absorption_percent": 14.7}, "structure": {"cell": {"a": 5.054, "c": 13.764}, "sites": [["Ni", "3a", 0, 0, 0], ["Ni", "3a", 0, 0, 0.4931], ["Pd", "3a", 0, 0, 0.6936], ["Ti", "3a", 0, 0, 0.2019], ["O", "9b", 0.0315, 0.6852, 0.2658], ["O", "9b", 0.037, 0.3549, 0.7672]], "relaxed_in": "r²SCAN+U (U = 2.4 eV on Ni and 1.4 eV on Ti)", "starting_structure": "a calculated one from the Alexandria database"}, "ground_state": {"method": "r²SCAN+U", "program": "dft", "energy_above_hull_meV_per_atom": 53, "magnetic_order": "ferrimagnetic"}, "notes_on_the_results": {"notes": ["Every transition is moved up by 1.02 eV, which makes the least direct gap 2.30 eV, as in HSE06. The band gap in HSE06 is 2.13 eV, and without a phonon or the flip of a spin nothing is absorbed between the two.", "The transition across r²SCAN+U's least direct gap, at the zone-boundary point k = (0, 0.5, 1), is weak: its Kane energy 2|p|²/m is 0.07 eV, as a mean over polarisations (0.02 across c and 0.18 along c). No transition at that point up to 3.0 eV higher has a mean Kane energy of 1 eV.", "The polarisations' onsets lie close together: their spread, from where one reaches 1 per μm to where all do, is 0.03 eV.", "Up to 9 eV, the mean ε₂, smoothed, has a peak of 8.6 at 3.1 eV.", "The mean index rises by 0.4556 from 656 to 486 nm, for an Abbe number of 4.7, which doesn't count, since the crystal absorbs at or near those wavelengths.", "Sunlight (AM1.5G) offers 11.9 mA/cm² above the band gap of 2.13 eV, of which a film 500 nm thick on a mirror, with no reflection at its front, absorbs 8.8 by direct transitions. With only the radiative loss of a perfect absorber with that gap, a film's efficiency would be 14.7%.", "The remaining notes are on the crystal's structure and ground state.", "Its opposed Ni moments are equal, as in an antiferromagnet, and it counts as ferrimagnetic only because no symmetry relates their sites."]}, "run_times": {"this_property": ["HSE06 single point with band energies (10 atoms, 4×4×4 k-mesh, bands at 3 k-points, spin-polarised): 35 s on 16 vCPUs (AMD EPYC).", "r²SCAN+U single point with independent-particle optics, 2 runs (10 atoms, 432 k-points, spin-polarised): 38 s (1 k-point for the optics, 33 empty bands) and 2.5 min (46 empty bands) on 16 vCPUs (AMD EPYC).", "Together these used 59 vCPU-minutes."]}}